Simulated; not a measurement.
{"formula": "ErPdBi", "space_group": "F-43m", "property": "the elastic constants, and the bulk, shear and Young's moduli", "method": {"name": "small strains, starting from the crystal as relaxed in PBE", "program": "our DFT code", "run_in": "PBE", "as_run": ["Our DFT code strained the relaxed crystal, in PBE."], "in_general": "The cell is strained slightly along each independent direction, its atoms are relaxed, and the elastic constants are read from the stresses, in the ground state's own method and magnetic order. The moduli are Hill's means for a dense polycrystal at 0 K. They say how a perfect crystal gives at first, and nothing of when it yields or breaks. Our DFT code, VASP or ABINIT gives the forces and stresses, and our own scripts fit the constants to them. Outside our DFT code they also relax the atoms, and they correct VASP's stress for its cutoff.", "caveats": ["Our PAW files hold the 4f electrons of Er in the core, as those of a trivalent ion, so its 4f moments and levels are left out unless a method treats that shell by name."]}, "notes": ["Our DFT code strained the relaxed crystal, in PBE."], "values": {"bulk_modulus_in_GPa": 81, "shear_modulus_in_GPa": 38, "Young's_modulus_in_GPa": 98}, "structure": {"cell": {"a": 6.691}, "sites": [["Er", "4a", 0, 0, 0], ["Pd", "4c", 0.25, 0.25, 0.25], ["Bi", "4b", 0.5, 0.5, 0.5]], "relaxed_in": "PBE", "starting_structure": "a calculated one from the Materials Project"}, "notes_on_the_results": {"notes": ["Elastic constants in GPa (atoms relaxed under strains of about 2%): C₁₁ = 127, C₁₂ = 58.0, C₄₄ = 39.8.", "A polycrystal, by Hill's mean: bulk modulus 81.0 GPa, shear modulus 37.6 GPa, Young's modulus 97.6 GPa, Poisson's ratio 0.30."]}, "run_times": {"this_calculation": ["Our DFT code, PBE relaxation in a fixed cell for the elastic constants, 2 runs (3 atoms, 16×16×16 k-mesh, 4 steps): 19 to 21 s each on 16 vCPUs (AMD EPYC)."]}}